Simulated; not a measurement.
{"formula": "SnSi2S6", "space_group": "C2/c", "property": "electric field gradients and quadrupole couplings", "method": {"name": "r²SCAN", "program": "dft", "known_error": "In our tests on 74 crystals, 83 quadrupole couplings of various elements lay typically 10% from the measured ones, and within 25% four times in five, though small ones can be far off."}, "notes": ["The gradients are for atoms at rest. Vzz is the tensor's principal value of largest size. A coupling is the size of eQVzz/h, for the isotope's tabulated quadrupole moment Q (Stone, IAEA, INDC(NDS)-0833, 2021). A site's number counts its element's sites in the structure's order.", "Spin–orbit coupling is left out, which can move the gradients at and beside Sn. In our tests it moved some heavy elements' by next to nothing, and Bi's in Bi₂Se₃ by over half.", "The remaining notes are on the crystal's structure and ground state.", "The gap in r²SCAN is typically 20 to 30% too narrow, by our tests."], "caution": "Some of these results are doubtful; see the notes after them.", "values": {"sites": {"Sn": {"Vzz_1e21_V_per_m2": -4.38, "asymmetry": 0.23}, "Si": {"Vzz_1e21_V_per_m2": 1.24, "asymmetry": 0.97}, "S1": {"Vzz_1e21_V_per_m2": -15.1, "asymmetry": 0.75, "Vzz_axis": "at 88° to its shortest bond (to Si)", "isotope": "33S", "quadrupole_coupling_size_MHz": 25.3, "highest_NQR_line_MHz": 13.8}, "S2": {"Vzz_1e21_V_per_m2": -16.4, "asymmetry": 0.8, "Vzz_axis": "at 89° to its shortest bond (to Si)", "isotope": "33S", "quadrupole_coupling_size_MHz": 27.5, "highest_NQR_line_MHz": 15.1}, "S3": {"Vzz_1e21_V_per_m2": -14.0, "asymmetry": 0.83, "Vzz_axis": "at 88° to its shortest bond (to Si)", "isotope": "33S", "quadrupole_coupling_size_MHz": 23.4, "highest_NQR_line_MHz": 13.0}}}, "structure": {"cell": {"a": 12.803, "b": 12.849, "c": 5.873, "beta": 116.48}, "sites": [["Sn", "4e", 0, 0.2083, 0.25], ["Si", "8f", 0.2139, 0.4216, 0.3216], ["S", "8f", 0.1083, 0.0889, 0.6005], ["S", "8f", 0.1281, 0.2883, 0.1004], ["S", "8f", 0.1582, 0.4342, 0.6126]], "relaxed_in": "r²SCAN", "starting_structure": "a calculated one from the Alexandria database"}, "ground_state": {"method": "r²SCAN", "program": "dft", "energy_above_hull_meV_per_atom": 71, "magnetic_order": "none"}, "notes_on_the_results": {"notes": ["By Löwdin's projections, S1's p orbital along the axis of Vzz holds 1.79 electrons, and the two across it 1.40 each on average; S2's p orbital along the axis of Vzz holds 1.80 electrons, and the two across it 1.38 each on average; S3's p orbital along the axis of Vzz holds 1.79 electrons, and the two across it 1.40 each on average. These counts move charge from anions to cations, so they compare only between sites with like neighbours, and to about 0.03 electron. In our tests such counts followed large changes of a gradient, but not always those of about 10%.", "Where the asymmetry is near 1, Vzz's sign and axis say little."]}, "run_times": {"this_property": ["r²SCAN single point with electric field gradients (18 atoms, 90 k-points): 9 s on 16 vCPUs (AMD EPYC).", "r²SCAN single point (18 atoms, 90 k-points): 14 s on 16 vCPUs (AMD EPYC).", "Together these used 6.1 vCPU-minutes."]}}